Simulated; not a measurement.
{"formula": "SnO2", "space_group": "Pbcn", "property": "spin–orbit splittings at the band edges", "method": {"name": "r²SCAN with spin–orbit coupling", "program": "dft", "known_error": "In our tests on 11 semiconductors with no atom heavier than tellurium, r²SCAN's split-off energies were typically 5% under the measured ones (in Carrier and Wei, arXiv:cond-mat/0403409), while its gaps are usually too narrow, and its spin splittings have had only one test against measurement (Sakano et al., arXiv:1205.3005)."}, "notes": ["The bands, and so the gap, were made self-consistent with spin–orbit coupling, with no atom moved.", "The crystal has an inversion, which with time reversal keeps every level twofold, so no band's spins are split.", "The remaining notes are on the crystal's structure and ground state.", "A real form can lie above another if it is made at high pressure or temperature. DFT can also misrank two forms, as r²SCAN puts rutile above anatase, and hcp Co above bcc.", "The gap of an oxide of Zn, Cd, In or tetravalent Sn in r²SCAN is often half the real one."], "structure": {"cell": {"a": 4.721, "b": 5.758, "c": 15.903}, "sites": [["Sn", "4c", 0, 0.0297, 0.25], ["Sn", "8d", 0.0028, 0.3476, 0.084], ["O", "8d", 0.2082, 0.3745, 0.5294], ["O", "8d", 0.2128, 0.0719, 0.3622], ["O", "8d", 0.2271, 0.3035, 0.1949]], "relaxed_in": "r²SCAN", "starting_structure": "a calculated one from the Materials Project"}, "values": {"r²SCAN_gap_without_the_coupling_eV": 1.95, "r²SCAN_gap_with_the_coupling_eV": 1.95, "valence_top_at": "Γ", "conduction_bottom_at": "Γ", "valence_spin_splitting_meV": 0, "valence_spin_splitting_coefficient_α_eV_Å": 0, "conduction_spin_splitting_meV": 0, "conduction_spin_splitting_coefficient_α_eV_Å": 0}, "measured": ["Measured on SnO2 (P42/mnm): band gap 3.5 eV (n-type electrode).", "Measured on SnO2 (rutile, P42/mnm): band gap 3.7 eV (0 K).", "Measured on SnO2 (phase not stated): band gap 3.6 eV (macroscopic bulk)."], "ground_state": {"method": "r²SCAN", "program": "dft", "energy_above_hull_meV_per_atom": 11, "magnetic_order": "none"}, "notes_on_the_results": {"notes": ["Without the coupling, neither edge is a threefold level that lies clear of the other bands, so no split-off energy is given.", "The remaining notes are on the crystal's structure and ground state.", "The crystal lies 11 meV per atom above another structure of this formula, one from the Materials Project in space group P4_2/mnm."]}, "run_times": {"this_property": ["r²SCAN+SOC single point with band energies (36 atoms, 24 k-points, with a search for the band edges over many further k-points): 25 s on 16 vCPUs (AMD EPYC)."]}}